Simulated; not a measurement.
{"formula": "Hf5Mn4Pt", "space_group": "P4/mmm", "property": "Bader charges", "method": {"name": "r²SCAN, with Bader's analysis of the density", "program": "our DFT code", "known_error": "In our tests on over 100 crystals, our DFT code's and VASP's mean charges of an element differed by 0.01 e in the median, and by about 0.3 e at most, in perchlorates, where our DFT code's match a calculation with all the electrons."}, "notes": ["Sites are numbered by element in the order of the structure's list, and are given only where an element's atoms differ by 0.05 e or more.", "A Bader charge is not an oxidation state: in a salt it's usually smaller, and in an alloy it also counts how the atoms share the space.", "Our own script averages the atoms' charges, and gives any maximum of the density on a bond between two like atoms of a non-metal or metalloid to those atoms.", "Electrons between the atoms, as in an electride, count as an atom's unless the density has a maximum there.", "The values leave out spin–orbit coupling.", "The remaining notes are on the crystal's structure and ground state.", "r²SCAN can give a metal moments that are too large, or that the real one lacks, and can choose the wrong order.", "r²SCAN's large moments on Mn made several metals' volumes over 5% too large in our tests."], "caution": "The crystal's structure or ground state is in some doubt; see the notes after the results.", "structure": {"cell": {"a": 3.217, "c": 16.189}, "sites": [["Hf", "1a", 0, 0, 0], ["Hf", "2g", 0, 0, 0.208], ["Hf", "2g", 0, 0, 0.3948], ["Mn", "2h", 0.5, 0.5, 0.1026], ["Mn", "2h", 0.5, 0.5, 0.304], ["Pt", "1d", 0.5, 0.5, 0.5]], "relaxed_in": "r²SCAN", "starting_structure": "a calculated one from the Alexandria database"}, "values": {"mean_charges_e": {"Hf": 1.17, "Mn": -1.03, "Pt": -1.75}, "charges_of_unlike_sites_e": {"Hf1": 0.89, "Hf2": 1.09, "Hf3": 1.4, "Mn1": -0.9, "Mn2": -1.16}, "mean_basin_volumes_Å3": {"Hf": 14.8, "Mn": 17.7, "Pt": 22.6}}, "ground_state": {"method": "r²SCAN", "program": "our DFT code", "energy_above_hull_meV_per_atom": 122, "magnetic_order": "antiferromagnetic"}, "notes_on_the_results": {"notes": ["The remaining notes are on the crystal's structure and ground state.", "Against the structure on which the magnetic orders were first compared, the lowest one's relaxation strains the crystal by up to 1.9% and shifts atoms by up to 0.11 Å."]}, "run_times": {"this_property": ["Our DFT code, r²SCAN single point with Bader charges (10 atoms, 512 k-points, spin-polarised): 6.1 min on 4 vCPUs (Intel Xeon)."]}}